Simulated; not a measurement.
{"formula": "K2LiBO3", "space_group": "C2", "property": "elastic stiffness", "method": {"name": "r²SCAN, from the stresses under strains of about 1% with the atoms relaxed, at 0 K", "program": "dft", "known_error": "In our tests of r²SCAN on semiconductors and insulators without moments, the bulk modulus was typically 6% from the measured one (167 crystals), and the shear modulus 4%, mostly too high (57)."}, "notes": ["The constants are the independent ones, in Voigt's notation, with x along a and y in the plane of a and b.", "The first three moduli are a polycrystal's, as Hill's means of Reuss's and Voigt's bounds, and they give the sound speeds and the Debye temperature. The hydrostatic bulk modulus is a single crystal's, in the limit of zero pressure. The minimum conductivity is Cahill's estimate of what vibrations alone would carry in the same solid fully disordered, at high temperature, and isn't the crystal's.", "An elastically stable crystal can still have unstable vibrations.", "The remaining notes are on the crystal's structure and ground state.", "The gap in r²SCAN is typically 20 to 30% too narrow, by our tests."], "structure": {"cell": {"a": 8.718, "b": 6.062, "c": 7.329, "beta": 102.9}, "sites": [["K", "2a", 0, 0, 0], ["K", "2b", 0, 0.1625, 0.5], ["K", "4c", 0.1741, 0.6646, 0.6764], ["Li", "4c", 0.1354, 0.4066, 0.9687], ["B", "4c", 0.1477, 0.6389, 0.2166], ["O", "4c", 0.0674, 0.4374, 0.2116], ["O", "4c", 0.13, 0.8072, 0.3351], ["O", "4c", 0.2409, 0.6661, 0.0856]], "relaxed_in": "r²SCAN", "starting_structure": "a measured one from the Crystallography Open Database"}, "values": {"bulk_modulus_GPa": 49.2, "shear_modulus_GPa": 20.2, "young_modulus_GPa": 53.4, "poisson_ratio": 0.32, "elastically_stable": true, "elastic_constants_GPa": {"C11": 89.0, "C12": 44.4, "C13": 36.7, "C22": 72.3, "C23": 32.7, "C33": 68.9, "C44": 12.0, "C55": 24.3, "C66": 33.3, "C15": -12.2, "C25": -3.3, "C35": -7.1, "C46": -0.3}, "density_g_per_cm3": 2.53, "hydrostatic_bulk_modulus_GPa": 47.6, "bulk_modulus_bounds_GPa": [47.6, 50.9], "shear_modulus_bounds_GPa": [18.8, 21.7], "universal_anisotropy_index": 0.84, "bulk_over_shear_modulus": 2.43, "young_moduli_along_x_y_z_GPa": [53.6, 45.8, 49.3], "linear_compressibilities_along_x_y_z_per_TPa": [4.75, 6.99, 9.29], "longitudinal_sound_speed_km_per_s": 5.49, "transverse_sound_speed_km_per_s": 2.83, "mean_sound_speed_km_per_s": 3.16, "debye_temperature_K": 396, "minimum_lattice_thermal_conductivity_W_per_m_K": 1.1}, "measured": ["Measured: density 2.5 g/cm³ (single crystal, calculated from the measured cell, X-ray diffraction).", "Measured: density 2.42 g/cm³ (single crystal, directly measured density)."], "ground_state": {"method": "r²SCAN", "program": "dft", "energy_above_hull_meV_per_atom": 0, "magnetic_order": "none"}, "run_times": {"this_property": ["r²SCAN relaxation in a fixed cell for the elastic constants, 9 runs (14 atoms, 96 k-points): from 7 s (1 step) to 28 s (5 steps) on 16 vCPUs (AMD EPYC), summing to 2.6 min."]}}